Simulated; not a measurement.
{"formula": "BeSO4", "space_group": "I-4", "property": "relaxed structure and ground state", "method": {"name": "r²SCANh", "program": "dft", "in_general": "The crystal is relaxed with density functional theory in a plane-wave PAW code, using r²SCANh, a hybrid of r²SCAN with a tenth of exact exchange, with spin. DFT starts from a learned potential's guess (PET-MAD or PET-OMat) where that lies near the starting structure, and from the starting structure too where the guess goes far. A few collinear magnetic orders are tried wherever a moment survives, and the relaxation keeps the starting symmetry unless such an order lowers it. All this is at 0 K, for perfectly ordered crystals, without zero-point energy, spin–orbit coupling, a Hubbard U or long-range dispersion forces. Here r²SCAN relaxes each crystal first and searches its magnetic orders. r²SCANh then relaxes it again on a coarser k-mesh, and its energy is corrected to the usual mesh by the change that r²SCAN shows between the two. That leaves an error of about 2 meV per atom in an insulator, and up to 20 in a metal. Where both functionals give a crystal no moments and a gap of over 0.15 eV, and r²SCAN shows that the coarser mesh displaces its structure, that is corrected in the same way."}, "values": {"volume_Å3_per_atom": 11.6, "density_g_per_cm3": 2.51, "formation_energy_eV_per_atom": -2.001, "band_gap_eV": 8.92, "least_direct_gap_eV": 9.11, "magnetic_order": "none"}, "structure": {"cell": {"a": 4.492, "c": 6.899}, "sites": [["Be", "2a", 0, 0, 0], ["S", "2c", 0, 0.5, 0.25], ["O", "8g", 0.1353, 0.2667, 0.1301]], "relaxed_in": "r²SCANh", "starting_structure": "a measured one from the Crystallography Open Database", "before_relaxation": {"space_group": "I-4", "cell": {"a": 4.49, "c": 6.9}, "sites": [["Be", "2a", 0, 0, 0], ["S", "2c", 0, 0.5, 0.25], ["O", "8g", 0.128, 0.266, 0.12]]}}, "measured": ["Measured at an unlisted temperature: a = 4.490 Å and c = 6.900 Å (Tschermaks Mineralogische und Petrographische Mitteilungen 5, 227, 1955; COD 1528540). The relaxed volume is 0.1% larger. In the measured cell, the relaxed fractional coordinates put every atom within 0.08 Å of its measured place. One Be atom's 4 nearest O in the measured crystal lie at a mean of 1.56 Å, and in the relaxed one the same atoms lie at a mean of 1.62 Å. Either the calculation or the measurement may be at fault, since published coordinates are often much less sure than the cell."], "notes_on_the_results": {"notes": ["Relaxed BeSO₄: space group I-4, 6 atoms in the primitive cell, 11.60 Å³ per atom, 2.51 g/cm³", "Neighbours: Be has 4 O at 1.62 Å [BeO₄ tetrahedron]. S has 4 O at 1.47 Å. O has 1 S at 1.47 Å and 1 Be at 1.62 Å.", "Formation energy: −2.001 eV per atom, from hcp Be (space group P6_3/mmc), orthorhombic S₈ (space group Fddd) and O₂ molecules.", "Magnetism: no moments.", "r²SCAN had relaxed the crystal to 11.63 Å³ per atom.", "Band gap (r²SCANh): 8.92 eV, indirect, from the zone-boundary point k = (0.5, 0, 0.5) to Γ. The least direct gap is 9.11 eV, at Γ. On this structure r²SCAN's gap is 7.96 eV, and its least direct gap is 8.14 eV. Here k is in the reciprocal axes of the conventional cell."]}, "run_times": {"this_calculation": ["r²SCAN single point, 4 runs (6 atoms): from 3 s (4×4×4 k-mesh) to 7 s (576 k-points) on 4 vCPUs (AMD EPYC), summing to 21 s.", "r²SCAN relaxation (6 atoms, 5×5×5 k-mesh, 6 steps): 8 s on 4 vCPUs (AMD EPYC).", "r²SCANh relaxation (6 atoms, 4×4×4 k-mesh, 5 steps): 7 s on 16 vCPUs (AMD EPYC).", "r²SCAN single point with band energies, 2 runs (6 atoms, 5×5×5 k-mesh): 4 s (bands at 25 k-points) and 6 s (bands at 128 k-points) on 4 vCPUs (AMD EPYC).", "r²SCANh single point with band energies (6 atoms, 75 k-points, bands at 3 k-points): 7 s on 16 vCPUs (AMD EPYC).", "Together these used 6.3 vCPU-minutes."]}}